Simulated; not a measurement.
{"material": "amorphous Ge₄₈Se₅₂", "family": "infrared chalcogenide glasses", "design": {"base": "Ge", "second": "Se", "second_percent": 52, "third": null, "third_percent": 0, "fourth": null, "fourth_percent": 0}, "nominal_atomic_percent": {"Ge": 48.0, "Se": 52.0}, "method": "One cell of this glass, which learned potentials quenched from the melt and DFT then relaxed. One cell's values scatter about the glass's. The melts were cooled under a load, which was chosen to bring six trial glasses near their measured densities. So fast a quench leaves more disorder than a real glass has, and the composition may really crystallise or unmix. VASP then calculated the cells in r²SCAN+rVV10 at one k-point, without spin. A cell counts as relaxed if no force is over 0.15 eV/Å. A learned potential proposes how the ions follow a strain or a field, and directions in which it slides are pinned. That can leave one cell's modulus a fifth too high. The moduli are Voigt's averages, an upper bound. Neighbours are counted within 0.4 Å of the sum of their covalent radii but not across four-membered rings, and their means are over the atoms. The mean bond length averages each kind of bond's median. The formation energy is from the elements' crystals and molecules, whose runs had their own cutoff and k-meshes, with no correction. The electrons' responses are plain r²SCAN's. The spectrum is of independent electrons on a finer mesh, with the empty bands raised by HSE06's shift. Tauc's line is fitted where α is 100,000 to 400,000 per cm. The index is at 1550 nm, from that spectrum alone. The index leaves out the defects' absorption, below the Tauc gap or under 0.25 eV in r²SCAN. A nearly gapless cell's index can be a fifth from the others'.", "check_against_measurements": {"summary": "Against measurements on chalcogenide films and glasses, this method's mean error, and its root-mean-square error in a change, were: density 3% low and 4% (32 cases, and 1 with no value); Young's modulus 14% low and 20% (32 cases); index 7% high and 11% (18 cases); dielectric constant κ 4% high and 24% (8 cases, and 2 with no value); Tauc gap 22% low and 29% (27 cases). Over amorphous materials of all sorts, they were 1% high and 2% for 50 bond lengths, and 1% high and 13% for 53 coordination numbers. Between like materials the Tauc gap did no better than predicting no change. There were too few cases to judge dielectric constant κ. No formation energy or thermal conductivity was compared.", "properties": {"density": {"bar": "met", "least_change_taken_as_resolved": "10%"}, "Young's modulus": {"bar": "missed, with an error in a change of 20%, against a bar of 13% and 44% for predicting no change", "least_change_taken_as_resolved": "22%"}, "refractive index": {"bar": "missed, with an error in a change of 11%, against a bar of 3.5% and 22% for predicting no change", "least_change_taken_as_resolved": "13%"}, "mean bond length": {"bar": "missed, with an error in a change of 2.7% among films, against a bar of 2% and 22% for predicting no change", "least_change_taken_as_resolved": "4%"}, "mean coordination number": {"bar": "missed, with an error in a change of 13% (15% among films), against a bar of 10% and 69% for predicting no change", "least_change_taken_as_resolved": "17%"}}, "failed": {"Tauc gap, between like materials": "an error in a change of 29%, against a bar of 9% and 24% for predicting no change"}}, "atoms_in_the_cell": {"Ge": 48, "Se": 52}, "density_g_per_cm3": 4.685, "youngs_modulus_gpa": 29.605, "mean_coordination": 2.96, "mean_bond_length_angstrom": 2.463, "formation_energy_ev_per_atom": -0.131, "static_dielectric_constant": 18.664, "refractive_index": 3.317, "tauc_gap_ev": 0.914, "bulk_modulus_gpa": 23.418, "shear_modulus_gpa": 11.481, "electronic_dielectric_constant": 9.996, "hse06_gap_between_levels_at_gamma_ev": 1.167, "failures": [], "structure_from_the_learned_potential": {"cubic_cell_side_angstrom": 13.835, "positions_angstrom": {"Ge": [[12.734, 13.449, 2.568], [10.506, 5.43, 11.862], [12.675, 10.095, 13.629], [1.317, 13.522, 8.896], [0.487, 2.97, 2.921], [5.009, 8.564, 9.398], [6.902, 7.185, 12.529], [9.687, 5.997, 3.746], [7.092, 12.55, 7.027], [8.901, 0.758, 10.37], [7.05, 0.093, 0.588], [11.651, 12.59, 13.428], [6.056, 12.824, 11.363], [2.909, 4.888, 8.608], [1.22, 5.15, 11.908], [7.161, 2.088, 4.436], [1.477, 7.704, 6.943], [6.946, 3.25, 12.548], [5.772, 9.198, 3.185], [1.953, 9.117, 1.562], [12.197, 1.995, 2.15], [7.864, 9.356, 4.672], [13.203, 11.351, 10.737], [8.054, 5.253, 11.537], [3.819, 0.622, 4.568], [9.817, 1.509, 4.998], [11.44, 6.069, 0.297], [3.731, 5.172, 12.0], [9.368, 13.251, 3.697], [10.138, 8.815, 11.429], [0.102, 6.787, 13.386], [10.067, 4.17, 8.621], [3.426, 11.083, 7.511], [10.882, 5.139, 6.34], [4.376, 6.859, 4.82], [3.355, 9.795, 3.637], [4.676, 4.4, 5.261], [6.749, 2.999, 8.115], [7.716, 7.605, 1.115], [4.247, 11.683, 0.963], [0.46, 1.056, 11.414], [0.016, 13.124, 4.787], [8.704, 11.595, 5.386], [0.544, 2.99, 13.032], [9.62, 8.739, 7.915], [11.277, 12.935, 7.895], [12.02, 8.61, 4.702], [0.043, 4.992, 4.367]], "Se": [[3.027, 10.097, 9.603], [3.166, 12.133, 3.054], [7.764, 7.835, 6.447], [7.074, 13.3, 2.888], [10.726, 10.887, 10.514], [3.164, 13.43, 7.444], [13.584, 11.818, 8.181], [8.904, 5.48, 1.327], [6.488, 1.507, 10.88], [0.758, 5.338, 9.567], [4.678, 0.059, 0.127], [8.012, 2.257, 0.599], [9.098, 1.962, 8.107], [2.045, 9.969, 5.799], [12.199, 13.715, 11.158], [13.55, 9.76, 2.042], [4.727, 2.749, 3.456], [2.016, 2.977, 1.095], [4.351, 3.869, 10.119], [2.682, 10.468, 13.515], [12.224, 6.412, 3.283], [11.179, 7.067, 10.253], [6.228, 10.344, 1.136], [11.606, 7.461, 6.939], [0.258, 8.833, 12.125], [8.019, 12.46, 12.861], [10.625, 8.581, 13.779], [5.58, 10.702, 6.674], [0.054, 13.244, 0.52], [4.535, 7.495, 11.799], [7.771, 8.972, 11.162], [12.015, 0.559, 5.982], [6.104, 0.823, 6.404], [3.847, 6.923, 7.722], [0.528, 1.876, 9.105], [10.889, 11.895, 2.46], [7.909, 5.283, 9.156], [5.446, 6.964, 2.43], [2.001, 6.798, 1.059], [1.763, 6.783, 4.596], [3.037, 3.402, 6.754], [4.994, 4.073, 13.69], [2.093, 13.148, 11.121], [9.802, 8.613, 3.373], [7.837, 12.472, 9.316], [12.091, 2.983, 13.787], [11.162, 3.484, 10.647], [10.62, 10.817, 6.539], [7.025, 4.28, 5.896], [13.166, 4.203, 6.45], [1.353, 1.417, 4.559], [10.485, 3.106, 3.305]]}}, "structure_relaxed_by_dft": {"cubic_cell_side_angstrom": 13.909, "positions_angstrom": {"Ge": [[12.584, 13.689, 2.598], [10.52, 5.483, 11.844], [13.264, 9.881, 13.418], [1.214, 13.561, 9.061], [0.487, 3.069, 3.006], [5.357, 8.4, 9.338], [6.856, 7.154, 12.612], [9.639, 6.093, 3.608], [6.979, 12.57, 6.963], [8.962, 0.694, 10.207], [7.218, 0.205, 0.605], [12.155, 12.237, 13.676], [6.138, 12.907, 11.594], [2.81, 4.814, 8.567], [1.311, 5.118, 12.049], [6.983, 2.173, 4.411], [1.206, 7.717, 7.269], [7.033, 3.233, 12.55], [5.931, 9.282, 3.159], [2.47, 9.119, 1.581], [12.295, 2.176, 2.151], [7.966, 9.482, 4.619], [13.117, 11.349, 10.793], [8.062, 5.263, 11.554], [3.665, 0.423, 4.726], [9.746, 1.75, 5.057], [11.512, 6.094, 0.201], [3.791, 5.057, 11.927], [9.311, 13.522, 3.826], [10.131, 8.894, 11.458], [0.49, 6.784, 13.8], [10.04, 4.247, 8.617], [3.387, 11.006, 7.752], [10.824, 5.374, 6.357], [3.961, 6.809, 4.992], [3.524, 9.755, 3.873], [4.325, 4.28, 5.253], [6.663, 3.068, 8.153], [7.837, 7.705, 0.993], [4.569, 11.701, 0.972], [0.448, 0.927, 11.68], [13.547, 13.208, 4.853], [8.694, 11.721, 5.376], [0.591, 2.959, 13.143], [9.824, 8.993, 7.914], [11.122, 13.165, 8.047], [12.14, 8.7, 4.53], [13.849, 5.045, 4.506]], "Se": [[3.625, 10.116, 9.905], [3.481, 12.142, 3.07], [7.981, 8.046, 6.497], [7.029, 13.556, 2.923], [10.606, 11.044, 10.646], [3.101, 13.383, 7.673], [13.41, 12.046, 8.272], [9.125, 5.543, 1.094], [6.572, 1.511, 10.896], [0.796, 5.399, 9.696], [4.877, 0.025, 0.003], [8.069, 2.406, 0.643], [9.04, 2.05, 8.005], [1.634, 10.056, 6.499], [12.228, 13.648, 11.583], [0.044, 9.439, 1.8], [4.51, 2.589, 3.483], [2.005, 3.074, 1.166], [4.334, 3.772, 10.008], [3.027, 10.513, 13.556], [12.244, 6.419, 3.291], [11.09, 7.153, 10.173], [6.617, 10.426, 1.14], [11.798, 7.673, 6.842], [0.692, 8.508, 12.031], [8.279, 12.738, 12.927], [10.972, 8.666, 13.711], [5.411, 10.79, 6.504], [0.226, 13.194, 0.855], [4.568, 7.394, 11.668], [7.729, 9.082, 11.367], [11.873, 0.711, 6.113], [6.029, 0.796, 6.367], [3.771, 6.884, 7.607], [0.443, 1.834, 9.384], [10.519, 12.575, 1.976], [7.834, 5.305, 9.16], [6.234, 6.945, 2.698], [2.719, 6.829, 0.984], [1.418, 6.994, 4.735], [2.69, 3.279, 6.763], [5.039, 4.024, 13.642], [1.989, 13.036, 11.276], [9.864, 8.738, 3.254], [7.779, 12.522, 9.206], [12.183, 2.934, 13.781], [11.127, 3.492, 10.641], [10.676, 11.095, 6.546], [6.677, 4.389, 5.932], [13.01, 4.237, 6.54], [1.189, 1.284, 4.496], [10.444, 3.175, 3.194]]}}, "run_times": ["melt and quench on a learned NEP in LAMMPS, and an anneal on PET-MAD-S 1.6, 6 runs (100 atoms): 841 to 1,242 s each on 4 vCPUs (AMD EPYC, Intel Xeon).", "r²SCAN+rVV10 relaxation in VASP, 6 runs (100 atoms): 510 to 1,017 s each on 16 vCPUs (AMD EPYC, Intel Xeon).", "r²SCAN response to a field in VASP, 3 runs (100 atoms): 1,156 to 1,528 s each on 16 vCPUs (AMD EPYC, Intel Xeon).", "r²SCAN+rVV10 force constants in VASP, 3 runs (100 atoms): 444 to 748 s each on 16 vCPUs (AMD EPYC).", "r²SCAN+rVV10 elastic constants in VASP, 6 runs (100 atoms): 583 to 904 s each on 16 vCPUs (AMD EPYC, Intel Xeon).", "HSE06 levels in VASP, 4 runs (100 atoms): 135 to 229 s each on 16 vCPUs (AMD EPYC, Intel Xeon).", "r²SCAN optical spectrum in VASP, 4 runs (100 atoms): 331 to 587 s each on 16 vCPUs (AMD EPYC, Intel Xeon).", "r²SCAN response to a field in VASP, with no result: 46 s on 16 vCPUs (Intel Xeon)."]}